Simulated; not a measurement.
{"formula": "RbLiCrO4", "space_group": "P31c", "property": "electronic permittivity and Born charges", "method": {"name": "HSE06 perturbation theory, with the ions held, on the structure from r²SCAN", "program": "dft", "known_error": "In our tests of HSE06 on 19 crystals without moments, the electronic permittivity was typically 2% from the measured one, and at worst 35% too low."}, "notes": ["The indices and the reflectance, at normal incidence, hold well below the gap and above the vibrations, and the polarisability is by Clausius and Mossotti's relation. A single permittivity is a mean over directions, and the single index and the reflectance follow from the mean electronic permittivity. The principal indices are listed lowest first, and the birefringence is their spread.", "Tensors have x along a and y in the plane of a and b, and a Born tensor is that of the atom at its site's listed position, with a row for each direction of the field. An element's sites are numbered in the structure's order.", "The structure's stability wasn't tested in HSE06.", "The remaining notes are on the crystal's structure and ground state.", "In a chromate or an alkali metal's vanadate, the gap in r²SCAN can be too wide, as four were by 15 to 23% in our tests."], "values": {"electronic_permittivity": 2.63, "refractive_index": 1.62, "principal_refractive_indices": [1.619, 1.619, 1.624], "birefringence": 0.005, "reflectance_below_the_gap": 0.056, "electronic_polarisability_Å3_per_formula_unit": 9.61, "electronic_permittivity_tensor": [[2.62, 0, 0], [0, 2.62, 0], [0, 0, 2.64]], "born_charges_e": [{"site": "Rb", "mean": 1.27, "tensor": [[1.23, -0.02, 0], [0.02, 1.23, 0], [0, 0, 1.33]]}, {"site": "Li", "mean": 1.3, "tensor": [[1.27, 0.31, 0], [-0.31, 1.27, 0], [0, 0, 1.36]]}, {"site": "Cr", "mean": 3.12, "tensor": [[3.15, 0, 0], [0, 3.15, 0], [0, 0, 3.05]]}, {"site": "O1", "mean": -1.45, "tensor": [[-0.69, -0.06, 0], [0.06, -0.69, 0], [0, 0, -2.97]]}, {"site": "O2", "mean": -1.41, "tensor": [[-1.28, -0.83, -0.39], [-0.94, -2.03, -0.58], [-0.46, -0.57, -0.92]]}]}, "structure": {"cell": {"a": 5.365, "c": 9.187}, "sites": [["Rb", "2a", 0, 0, 0], ["Li", "2b", "1/3", "2/3", 0.1849], ["Cr", "2b", "1/3", "2/3", 0.7966], ["O", "2b", "1/3", "2/3", 0.9753], ["O", "6c", 0.0371, 0.3841, 0.7397]], "relaxed_in": "r²SCAN", "starting_structure": "a calculated one from the Materials Project"}, "ground_state": {"method": "r²SCAN", "program": "dft", "energy_above_hull_meV_per_atom": 0, "magnetic_order": "none"}, "run_times": {"this_property": ["HSE06 single point (14 atoms, 12 k-points): 10 s on 16 vCPUs (AMD EPYC).", "HSE06 DFPT permittivity and Born charges with their ground state (14 atoms, 12 k-points, further k-points of its own for the field's response): 35 s on 16 vCPUs (AMD EPYC).", "Together these used 12 vCPU-minutes."]}}